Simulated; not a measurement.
{"formula": "Na3MnF6", "space_group": "P2_1/c", "property": "relaxed structure and formation energy", "method": {"name": "r²SCAN+U (U = 1.7 eV on Mn)", "program": "dft", "known_error": "On oxides and halides with a U in our tests, it missed measured formation enthalpies by 0.03 eV per atom and volumes by 1% on average. Its competing phases and elements may have used any of our builds. Put on one zero, their energies agreed within 0.13 meV per atom in nine of ten, but about one magnetic run in fifty ended in another state."}, "notes": ["A learned potential took the relaxation's first steps, and DFT finished it. No distortion of lower symmetry was looked for, except any that an order of spins or orbitals brings, so the crystal may be unstable against one.", "The hull is built from a list of measured and predicted phases of these elements, in the same method. Most of those were relaxed by a learned potential and then loosely by DFT, which in a few left the potential's cell as it was.", "The energies of the metals with a U, and of O₂, F₂ and Cl₂, each have a shift that is fitted to measured formation enthalpies.", "In our tests on fluorides of Cr and Co, the method favoured the metal's higher valence by about 0.2 eV per metal atom, which bears on the energy above the hull.", "A label such as Na1 counts that element's sites, in the structure's order.", "The formation energy is relative to bcc Na, Mn's fitted energy and F₂'s fitted energy.", "Our list of phases has no other structure of this formula, so none was compared.", "In our tests on five chlorides and bromides, the gap in r²SCAN with a U was up to 1.5 eV too narrow. We have tested no fluoride, whose gap may be several eV too narrow.", "r²SCAN+U can choose the wrong magnetic order, or give one to a crystal that really has none."], "caution": "Some of these results are doubtful; see the notes after them.", "values": {"formation_energy_eV_per_atom": -2.951, "energy_above_hull_meV_per_atom": 0, "band_gap_eV": 1.75, "gap_is_direct": false, "least_direct_gap_eV": 1.78, "density_g_per_cm3": 3.19, "volume_Å3_per_atom": 12.37, "magnetic_order": "ferromagnetic", "kind_of_order_is_decided_in_this_method": false, "net_moment_μB_per_formula_unit": 4.0, "dimensions_of_bonding": 3, "is_polar": false, "nearest_neighbours_Å": {"Mn–F": 1.86, "Na–F": 2.23}, "neighbours": {"Na1": "6 F (2 at 2.24, 2 at 2.25 and 2 at 2.28 Å) [NaF₆ octahedron, angles 84 to 96°]", "Na2": "8 F at 2.23 to 2.95 Å [1 more F at 3.37 Å]", "Mn": "6 F (2 at 1.86, 2 at 1.89 and 2 at 2.08 Å) [MnF₆ octahedron, uneven bonds]", "F1": "1 Mn at 2.08 Å and 3 Na (1 at 2.23, 1 at 2.24 and 1 at 2.27 Å)", "F2": "1 Mn at 1.86 Å and 4 Na (2 at 2.25 to 2.31, 1 at 2.59 and 1 at 2.95 Å)", "F3": "1 Mn at 1.89 Å and 4 Na at 2.28 to 2.86 Å"}, "shortest_distances_of_other_pairs_Å": {"Na–Mn": 3.19, "Na–Na": 3.22}, "lowest_mixture_of_other_formulas": [{"formula": "Na2MnF5", "space_group": "P2_1/c", "share_of_atoms": 0.8, "formation_energy_eV_per_atom": -2.948, "structure_is_from": "the Materials Project"}, {"formula": "NaF", "space_group": "Fm-3m", "share_of_atoms": 0.2, "formation_energy_eV_per_atom": -2.962, "structure_is_from": "the Materials Project"}], "energy_above_that_mixture_meV_per_atom": -1}, "measured": ["Measured at an unlisted temperature: a = 5.471 Å, b = 5.683 Å, c = 9.670 Å and β = 123.41° (Englich et al., Acta Crystallographica C, 1992; COD 2001086). The relaxed volume is 1.4% smaller. In the measured cell, the relaxed fractional coordinates put every atom within 0.07 Å of its measured place.", "Measured: volume 12.55 Å³/atom (diffraction)."], "structure": {"cell": {"a": 5.409, "b": 5.65, "c": 9.596, "beta": 122.46}, "sites": [["Na", "2a", 0, 0, 0], ["Na", "4e", 0.2669, 0.0608, 0.7528], ["Mn", "2d", 0.5, 0, 0.5], ["F", "4e", 0.1391, 0.0599, 0.2628], ["F", "4e", 0.2816, 0.6754, 0.0609], ["F", "4e", 0.4034, 0.2217, 0.0694]], "relaxed_in": "r²SCAN+U (U = 1.7 eV on Mn)", "before_relaxation": {"source": "a measured one from the Crystallography Open Database", "space_group": "P2_1/c", "cell": {"a": 5.471, "b": 5.683, "c": 9.67, "beta": 123.41}, "sites": [["Na", "2a", 0, 0, 0], ["Na", "4e", 0.2591, 0.0546, 0.7499], ["Mn", "2d", 0.5, 0, 0.5], ["F", "4e", 0.1526, 0.0578, 0.2674], ["F", "4e", 0.2726, 0.6713, 0.0533], ["F", "4e", 0.4042, 0.2205, 0.0674]]}}, "notes_on_the_results": {"notes": ["The lowest orders that were compared lie within 1 meV per magnetic atom of each other, so in this method the crystal would order only below about 10 K, if at all, unless other pairs of spins couple more strongly.", "Through its 6 F, Na1 shares faces with 2 Na, edges with 4 Na, and corners with 2 Na (Na–F–Na 112°) and 6 Mn. Through its 8 F, Na2 shares faces with 1 Na and 1 Mn, edges with 6 Na and 2 Mn, and corners with 7 Na and 1 Mn. Through its 6 F, Mn shares faces with 2 Na, edges with 4 Na, and corners with 8 Na.", "The relaxed crystal is itself among the listed phases, one from the Materials Project, and the Materials Project or the COD lists a sample in its space group.", "The magnetic order is undecided, since the lowest states are too close to rank with confidence.", "Occupations of the d shells' natural orbitals, out of 1 for each spin, with U = 1.7 eV on Mn: Mn, majority 1.00 × 2, 0.99 × 2, 0.34 and minority 0.21, 0.14, 0.08, 0.06 × 2.", "The electrons with a U may settle in several states, and this is the lowest that a search found in this cell.", "The band gap is indirect, from Γ to the zone-boundary point k = (0.5, 0.5, −0.5). Both edges of the gap belong to the majority spin. The least direct gap within one spin lies at the zone-boundary point k = (0.5, 0.5, 0). Here k is in the reciprocal axes of the conventional cell."]}, "run_times": {"relaxation_and_ground_state": ["r²SCAN+U single point, 8 runs (20 atoms, spin-polarised): from 15 s (36 k-points) to 22 s (40 k-points, light settings) on 4 vCPUs, summing to 2.5 min.", "r²SCAN+U single point, 10 runs (spin-polarised): from 8 s (20 atoms, 36 k-points, light settings) to 48 s (40 atoms, 84 k-points) on 16 vCPUs (AMD EPYC), summing to 3.2 min.", "r²SCAN+U search for the lowest filling of the orbitals, 2 runs (20 atoms, 12 k-points, spin-polarised, light settings): 12 to 23 s each on 4 vCPUs.", "r²SCAN+U relaxation (20 atoms, 36 k-points, spin-polarised, 9 steps): 15 s on 16 vCPUs (AMD EPYC).", "r²SCAN+U single point with band energies, 2 runs (20 atoms, 168 k-points, spin-polarised): 16 s (bands at 26 k-points) and 29 s (bands at 99 k-points) on 16 vCPUs (AMD EPYC).", "Together these used 79 vCPU-minutes."]}}